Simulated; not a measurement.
{"formula": "Zr2CoSi2", "space_group": "C2/m", "property": "magnetic ground state among collinear orders", "method": {"name": "r²SCAN", "program": "dft", "known_error": "On metals of V to Ni other than oxides and halides in our tests, it told rightly whether a magnet has a net moment or is an antiferromagnet in 82 of 96, made strong magnets' net moments 14% too large on average, and gave moments to 13 of 22 that have no magnetic order."}, "notes": ["The moments are spins alone, and a site's is that within a sphere whose radius is about 0.4 of its atom's shortest bond.", "A label such as Zr2 counts that element's sites, in the structure's order.", "r²SCAN can give a metal moments that are too large, or that the real one lacks, and can choose the wrong order."], "caution": "Some of these results are doubtful; see the notes after them.", "structure": {"cell": {"a": 9.845, "b": 3.911, "c": 9.452, "beta": 118.49}, "sites": [["Zr", "4i", 0.001, 0, 0.1744], ["Zr", "4i", 0.1869, 0, 0.6007], ["Co", "4i", 0.2754, 0, 0.1269], ["Si", "4i", 0.3549, 0, 0.9303], ["Si", "4i", 0.4876, 0, 0.6232]], "relaxed_in": "r²SCAN", "starting_structure": "a calculated one from the Materials Project"}, "values": {"magnetic_order": "antiferromagnetic", "kind_of_order_is_decided_in_this_method": true, "net_moment_μB_per_formula_unit": 0.0, "site_moments_μB": {"Zr2": [0.03, -0.03], "Co": [0.92, -0.92]}, "list_of_orders": [{"order": "the ground state's order (spins opposed in none of the Co–Co pairs at 2.92 Å, all at 4.80 Å and all at 6.30 Å)", "energy_meV_per_magnetic_atom": -7.8}, {"order": "spins opposed in none of the Co–Co pairs at 2.92 Å, all at 4.80 Å and none at 6.30 Å", "energy_meV_per_magnetic_atom": -3.0}, {"order": "parallel spins", "energy_meV_per_magnetic_atom": 0}, {"order": "spins opposed in none of the Co–Co pairs at 2.92 Å, none at 4.80 Å and all at 6.30 Å", "energy_meV_per_magnetic_atom": 20}, {"order": "spins opposed in all of the Co–Co pairs at 2.92 Å, all at 4.80 Å and none at 6.30 Å (0.6 μB on Co)", "energy_meV_per_magnetic_atom": 48}]}, "ground_state": {"method": "r²SCAN", "program": "dft", "energy_above_hull_meV_per_atom": 0}, "notes_on_the_results": {"notes": ["By their coarse meshes of k-points, the list's energies can be several meV off.", "Spins are parallel out to 3.91 Å, and opposed in all of the Co–Co pairs at 4.77 Å and in all at 5.30 Å. The spins form alternating (100) layers, 4.3 Å apart.", "This is the lowest state found from 14 collinear starts. The list's distances and energies, per Co, are from rougher runs with fewer k-points, on the structure relaxed from parallel spins. With the two compared states relaxed and with the full k-points, this state lies 10.9 meV per Co below parallel spins. The list leaves out further states, from +21 up."]}}